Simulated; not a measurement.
{"material": "amorphous Si₉₁Ti₉ oxide", "nominal_atomic_percent": {"O": 66.67, "Si": 30.33, "Ti": 3.0}, "how_its_cells_were_made": "The learned potential PET-MAD-S 1.6 cooled 6 melts of about 99 atoms (starting temperature 4100 to 4400 K) at 91 to 98 K/ps, with its pressure corrected to DFT's, to 45% of their starting temperature, and then to 300 K in a few ps. VASP, in r²SCAN+rVV10 without spin, then relaxed each glass's atoms and volume at 0 K. Springs kept the hot anions from pairing. So fast a quench leaves more disorder than a real glass has, and the composition may really crystallise or unmix.", "cell": "Number 2 of 6. One cell's values scatter about the glass's.", "atoms_in_the_cell": {"O": 66, "Si": 30, "Ti": 3}, "structure": {"method": "A learned potential's quench, last relaxed in r²SCAN+rVV10 by our DFT code.", "cubic_cell_side_angstrom": 11.237, "positions_angstrom": {"O": [[2.5, 10.84, 5.38], [5.49, 7.0, 9.21], [4.0, 1.27, 6.17], [0.11, 5.94, 3.76], [3.43, 2.46, 1.14], [2.66, 4.91, 1.28], [9.19, 9.3, 10.82], [0.3, 9.26, 6.29], [4.07, 9.2, 2.87], [7.0, 1.77, 2.27], [5.36, 4.07, 0.82], [3.3, 7.34, 1.2], [5.97, 6.68, 2.52], [3.64, 4.18, 10.23], [7.5, 4.14, 3.06], [1.77, 6.45, 10.51], [5.87, 7.61, 5.95], [7.73, 10.67, 3.18], [1.4, 2.01, 5.8], [5.53, 10.9, 1.52], [2.98, 5.75, 8.2], [10.49, 3.22, 5.2], [4.86, 4.04, 7.88], [10.03, 10.38, 2.0], [9.47, 1.4, 6.75], [5.11, 10.07, 5.48], [9.12, 6.3, 2.21], [0.6, 6.81, 1.48], [2.89, 6.53, 3.76], [6.46, 9.18, 10.32], [1.98, 0.55, 7.89], [4.29, 0.48, 3.59], [0.84, 1.98, 1.01], [8.04, 7.2, 9.72], [7.94, 3.59, 0.61], [7.02, 5.67, 7.57], [6.8, 4.91, 10.01], [10.02, 11.15, 8.69], [3.72, 8.63, 9.84], [8.94, 2.17, 9.59], [1.3, 6.98, 5.8], [6.38, 2.35, 10.11], [3.25, 8.49, 6.52], [10.4, 0.46, 11.09], [9.23, 7.65, 6.27], [8.03, 2.54, 4.93], [8.27, 5.33, 5.19], [8.9, 10.08, 6.6], [0.27, 2.08, 9.28], [7.93, 0.01, 0.63], [7.59, 7.98, 1.09], [0.89, 2.78, 3.32], [7.48, 0.53, 8.24], [9.61, 2.42, 2.24], [10.95, 4.44, 1.59], [9.86, 9.34, 4.32], [7.77, 7.7, 3.91], [1.72, 4.5, 5.13], [9.83, 0.7, 4.26], [1.36, 8.08, 8.23], [7.26, 3.07, 7.73], [5.37, 9.29, 7.92], [2.47, 3.04, 8.31], [2.81, 11.22, 1.46], [6.1, 4.13, 5.57], [2.46, 1.17, 10.36]], "Si": [[9.42, 10.62, 0.52], [2.33, 1.36, 0.73], [6.56, 3.7, 11.03], [3.76, 3.93, 0.57], [1.55, 6.01, 4.55], [9.49, 1.94, 5.25], [11.18, 2.89, 2.02], [7.0, 0.19, 1.93], [7.46, 2.01, 8.93], [4.88, 8.79, 6.45], [7.61, 7.06, 2.42], [5.26, 8.62, 9.38], [3.46, 4.28, 8.63], [2.39, 0.91, 6.38], [9.35, 10.6, 3.46], [1.81, 1.72, 9.0], [2.03, 6.37, 0.86], [7.47, 4.03, 4.68], [10.23, 1.19, 9.67], [9.97, 9.05, 5.91], [4.13, 10.73, 2.31], [6.27, 4.22, 7.18], [6.89, 6.21, 9.12], [10.71, 5.91, 2.27], [7.83, 8.42, 10.79], [8.91, 0.12, 7.54], [4.09, 0.01, 5.11], [1.6, 8.3, 6.65], [0.84, 3.18, 4.88], [8.07, 2.96, 2.08]], "Ti": [[4.21, 7.38, 2.73], [7.67, 7.01, 5.57], [2.62, 7.26, 9.18]]}}, "density": {"method": "The volume that VASP's r²SCAN+rVV10 gave after the learned potential's quench.", "known_error": "It was 4% from the measured density (root mean square) in 45 oxide glasses and dense films.", "g_per_cm3": 2.39}, "thermal_conductivity": {"method": "Calculated by the harmonic theory of Allen and Feldman, in r²SCAN+rVV10 without spin, by our plane-wave PAW DFT code. That relaxed the cell's atoms again at its volume, to 0.003 eV/Å, and found its force constants by perturbation theory, at 500 eV and Γ. They were interpolated to 4×4×4 wavevectors, with the long-ranged forces of the Born charges. A mode's diffusivity sums its couplings to the others by the heat flux, and we gave that sum's delta function a Gaussian's standard deviation of 1.5 meV, which is four spacings of the lower half of the modes. The modes have Bose–Einstein statistics, and the structure is frozen at every temperature. Anharmonicity, the long free paths of sound waves, any electrons' heat and a film's interfaces are left out.", "known_error": "It usually reads low, and it failed its check on films. For about 55 bulk oxide glasses at room temperature, it gave a median 0.8 of the measured value, and 0.65 to 1.1 for eight in ten. About a quarter of those were measured as diffusivities, which we multiplied by our own heat capacities. For 19 oxide and nitride films the median was 0.8 too, but that range was 0.5 to 1.6, and it predicted the changes between one laboratory's films no better than assuming none. In–Zn and In–Ga–Zn oxides read 0.45 to 0.75, and no oxide of Hf or Zr could be checked. Other temperatures are nearly unchecked, and the cold values can be much lower still, as Si₃N₄'s was at 100 K.", "at_300_k_w_per_m_k": 0.876, "along_x_y_and_z_at_300_k_w_per_m_k": [0.887, 0.792, 0.948], "by_temperature_w_per_m_k": {"100 K": 0.439, "150 K": 0.606, "200 K": 0.724, "250 K": 0.81, "300 K": 0.876, "400 K": 0.967, "500 K": 1.03, "600 K": 1.06}}, "dielectric_response": {"method": "Perturbation theory in r²SCAN+rVV10 by our DFT code, on a shifted 2×2×2 mesh, with the ions' part from the harmonic modes at Γ. One soft mode can dominate that part in a cell.", "known_error": "These weren't themselves checked against measurements. In 356 oxide cells both constants were a median 2% above those of a method in VASP, whose static constant erred by about 25% against measured oxides. That one was 1.6 to 1.8 times too high for five of nine films with much La or Zr, and only 0.4 to 0.6 of the four highest measured constants, those of Nb₂O₅, SrTa₂O₆, LaLuO₃ and a bismuth borate.", "electronic_dielectric_constant": 2.36, "static_dielectric_constant": 4.44, "mean_born_charges_e": {"O": -1.66, "Si": 3.28, "Ti": 3.7}}, "run_times": ["r²SCAN+rVV10 relaxation, perturbation theory with a field and Allen–Feldman sums in our DFT code (99 atoms): 418 s on 16 vCPUs (AMD EPYC)."]}